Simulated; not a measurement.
{"title": "First ligand exchange, on hydroxylated wurtzite ZnO(0001), with 5.6 bridging OH per nm²: ZrCl₄ binds at O–H and loses Cl as HCl", "sort": "first ligand exchange", "process": "Steps of this sort occur in a precursor's half-cycle of atomic layer deposition. These molecules and this surface are one of many combinations that were calculated for comparison, and need not be a working process.", "equation": "O–H* + ZrCl₄ → O–ZrCl₃* + HCl", "notation": "A star marks what is bound to the surface.", "surface": "hydroxylated wurtzite ZnO(0001), with 5.6 bridging OH per nm²", "molecules": ["ZrCl₄, zirconium tetrachloride", "HCl, hydrogen chloride"], "series": [{"series": "on several surfaces: ZrCl₄ binds at X–H and loses Cl as HCl", "what_changes": "the surface", "here": "hydroxylated wurtzite ZnO(0001), with 5.6 bridging OH per nm²"}, {"series": "on hydroxylated wurtzite ZnO(0001), with 5.6 bridging OH per nm²: MCl₄ binds at O–H and loses Cl as HCl", "what_changes": "the central atom M", "here": "Zr"}, {"series": "on hydroxylated wurtzite ZnO(0001), with 5.6 bridging OH per nm²: ZrL₄ binds at O–H and loses L as HL", "what_changes": "the ligand L", "here": "Cl"}], "method": {"slab": "The slab was cut from the bulk crystal, with 4 bilayers, of which the lowest 2 are held. It has one OH for every two top Zn, at places that were sought with the learned potential PET-MAD and ranked in r²SCAN+rVV10. Its back has H on half of the O, which fills its bands. The cell has r²SCAN+rVV10's own lattice constants. The slab is undoped, so the field of the crystal's spontaneous polarisation isn't screened by carriers. For this record DFT relaxed all but the 54 held atoms of the slab's 114 (Zn₄₈H₁₂O₅₄), in a periodic cell of 11.17 by 11.17 Å at 120° (1.08 nm²) that is 27.5 Å high.", "dft": "Plane-wave PAW DFT in our DFT code, with a cutoff of 540 eV (around which the plane waves fade out), the Γ point alone, Gaussian smearing of 0.01 eV and a dipole correction. Each gas is one molecule in a box, at the same cutoff. Structures were converged on r²SCAN+rVV10's own forces, to 0.03 eV/Å unless a doubt says otherwise, by our optimiser, in which a learned potential only chooses the next point. Each energy is then a single point with a search for lower electronic states, magnetic ones included. The values in HSE06-D3(BJ), rev-vdW-DF2, RPBE and ωB97M-V are such single points on r²SCAN+rVV10's structures, and not those methods' own minima or saddles. RPBE has no dispersion term, so can put a state that dispersion binds, as it does a large adsorbed molecule, far too high.", "search": "Paths were searched with the potential PET-MAD (PET-MAD-S 1.6, learned from r²SCAN without spin), with D3(BJ) added. From 16 choices of reacting atoms it relaxed 205 poses with the bonds half made, tried to climb from 40 of them to saddles, and drove the bonds from 52 other starts, and found 5 paths, repeats included. The choices were of these sorts: at an OH bonded to three Zn, with that group's own hydrogen; at an OH bonded to three Zn, with the proton of a neighbour, an OH bonded to three Zn; at an O atom bonded to four Zn, with the proton of a neighbour, an OH bonded to three Zn; at an OH bonded to three Zn, with that group's own hydrogen, from a start that also touches an O atom bonded to four Zn; at an OH bonded to three Zn, with that group's own hydrogen, from a start that also touches an OH bonded to three Zn. A second learned potential made 162 further searches for saddles and relaxed 200 poses of the adsorbed gas. 3 of the lowest paths were then tried in DFT. The record gives one that runs downhill from the gas if there is one, and otherwise the lowest, preferring those without side reactions. A lower path, or another reaction altogether, may exist. Any barrier between the gas and the path's start wasn't searched for in DFT.", "zero_point_terms": "They are harmonic, from the vibrations of 14 atoms at and around the reacting bonds, with all the others held. Each is for r²SCAN+rVV10's own states, and needn't suit a method whose value is between others.", "warnings": "The optimiser's points go through the program's interface for dynamics, which can warn of a trajectory's energy whenever the search jumps to an unrelated structure. A real change of electronic state at a given structure shows against its single point, and is then listed as a doubt."}, "known_errors": ["This sort of step missed our check against measurements. Against 4 measured apparent activation energies, of silanes with silica's OH and of water with Al–CH₃, with zero-point terms added, r²SCAN+rVV10 was off by 0.27 eV on average (31% of their mean size), and too low in 2. On the same structures the error was 0.26 eV (30%) in HSE06-D3(BJ), 0.28 eV (33%) in rev-vdW-DF2, 0.48 eV (56%) in RPBE. Of 5 differences over 0.3 eV between those cases, r²SCAN+rVV10 had the right sign in 3, and was off by 0.45 eV (55%) on average. One reference was measured in supercritical CO₂, and one is our slope through two measured rates. No barrier of a metal precursor, or on a nitride, was checked. As a rough test of energies, one molecule's ligand exchanges in r²SCAN+rVV10 released this share of a whole cycle's measured heat, which includes the film's condensation: 72% for Al₂O₃.", "In 97 random steps of this kind, searched with one potential, a second search with twice the tries found a path more than 0.1 eV lower, or one with no barrier, in 16, where barriers averaged 0.9 eV. Three slower ones hadn't ended, and neither search can find a mechanism that wasn't among its routes.", "On our structures, mostly of non-metals, VASP's single points repeated 133 of r²SCAN+rVV10's barriers to 0.008 eV on average (1% of their mean size), and 159 reaction energies to 0.012 eV (1%). A finer k-mesh moved such values by under 0.01 eV on average (under 1%), and by 0.17 eV at most.", "Energies are electronic ones, extrapolated to no smearing, with no zero-point, thermal or entropy terms and no spin–orbit coupling. They hold for this slab and coverage, and the slab's size wasn't varied for this case."], "doubts": ["Some of these results are doubtful; see the notes after them."], "reacting_bonds": {"site_and_mechanism": "at an OH bonded to three Zn, with the proton of a neighbour, an OH bonded to three Zn", "bonds_to_form": ["H109–Cl117", "Zr115–O106"], "bonds_to_break": ["O103–H109"], "pairs_that_the_search_drew_together": ["H112–O103"], "bonds_free_to_break_or_stay": ["Zr115–Cl117", "O106–H112"]}, "outcome": "No saddle was found, and the barrier is unknown. The atoms were dragged into the product's bonding, and fell out of it when they were let go. The path ends +0.04 eV from the products apart, with a force of 0.4 eV/Å, so it may rise well above them.", "values": [{"quantity": "barrier", "definition": "No saddle was found, in r²SCAN+rVV10. The other methods didn't test that.", "eV": null}, {"quantity": "adsorption energy", "definition": "The energy of the adsorbed complex less that of the reactants apart. It's negative where the gas binds, before it reacts. Only places near the reacting sites were searched.", "eV": {"r²SCAN+rVV10": -3.53, "HSE06-D3(BJ)": -3.87, "rev-vdW-DF2": -3.15, "RPBE": -2.06, "ωB97M-V": -3.7}, "agreement": "The slab's 4 methods with dispersion agree on the sign, and span 0.72 eV, or 20% of r²SCAN+rVV10's value. RPBE, without dispersion, has the same sign as r²SCAN+rVV10.", "zero_point_term_to_add_eV": {"r²SCAN+rVV10": 0.06}}, {"quantity": "reaction energy", "definition": "The energy of the products apart less that of the reactants apart. It's negative where the step releases energy. The surface after was relaxed from this path's end, and may not be in its lowest form.", "eV": {"r²SCAN+rVV10": -2.12, "HSE06-D3(BJ)": -2.39, "rev-vdW-DF2": -1.81, "RPBE": -0.93, "ωB97M-V": -2.24}, "agreement": "The slab's 4 methods with dispersion agree on the sign, and span 0.58 eV, or 27% of r²SCAN+rVV10's value. RPBE, without dispersion, has the same sign as r²SCAN+rVV10.", "zero_point_term_to_add_eV": {"r²SCAN+rVV10": -0.08}}, {"quantity": "reaction energy to the lowest product found", "definition": "The same equation's energy, to the lowest product of a separate search over sites and conformers, which a learned potential proposed and DFT relaxed. No path to that product was calculated. This case's series take this value. Its route or site, before it relaxed: at an OH bonded to three Zn, with that group's own hydrogen. In it O106 is bonded to Zr115 and Zn92; Zr115 is bonded to O106, O103, Cl118, Cl119 and Cl117.", "eV": {"r²SCAN+rVV10": -2.36, "HSE06-D3(BJ)": -2.69, "rev-vdW-DF2": -2.1, "RPBE": -1.25, "ωB97M-V": -2.49}, "agreement": "The slab's 4 methods with dispersion agree on the sign, and span 0.59 eV, or 25% of r²SCAN+rVV10's value. RPBE, without dispersion, has the same sign as r²SCAN+rVV10."}], "states": {"about": "All of these are r²SCAN+rVV10's, unless a key names another method. An atom's number is its place in the cell, and a bonded neighbour is any atom within about 1.3 times the sum of the covalent radii, which at a saddle can be a mere contact. Energies count from the surface before the step, with any arriving gas far away. Stiff vibrations are the harmonic ones above 1300 cm⁻¹, of the atoms around the reacting bonds alone. A slab's gap and edges are those of the whole thin slab at its k-points, surface states and underside included, so they aren't the material's own. Where a molecule has no bound empty level, its LUMO is a state of its box. The dipole is the whole cell's, and is positive where its positive end is on top.", "in_order": [{"state": "the surface before the step", "is": "a minimum", "lengths_Å": {"O103–H109": 0.96, "H112–O103": 3.36, "O106–H112": 0.96}, "stiff_vibrations_per_cm": [3830, 3832], "bonded_neighbours_Å": {"O103": "H109 0.96, Zn97 2.09, Zn92 2.20, Zn95 2.20", "O106": "H112 0.96, Zn102 2.09, Zn92 2.20, Zn94 2.21", "H109": "O103 0.96", "H112": "O106 0.96"}, "bader_charges_e": {"O103": -1.25, "O106": -1.25, "H109": 0.54, "H112": 0.54}, "gap_eV": {"r²SCAN+rVV10": 1.57, "HSE06-D3(BJ)": 2.86}, "band_edges_from_the_vacuum_eV": {"r²SCAN+rVV10": {"highest_filled": -4.23, "lowest_empty": -2.67}, "HSE06-D3(BJ)": {"highest_filled": -4.99, "lowest_empty": -2.13}}, "dipole_e_Å": 0.35}, {"state": "the arriving gas", "is": "a molecule of ZrCl₄", "lengths_Å": {"Zr115–Cl117": 2.32}, "bonded_neighbours_Å": {"Zr115": "Cl117 2.32, Cl116 2.32, Cl119 2.32, Cl118 2.32", "Cl117": "Zr115 2.32"}, "bader_charges_e": {"Zr115": 2.35, "Cl117": -0.59}, "homo_lumo_gap_eV": {"r²SCAN+rVV10": 5.3, "HSE06-D3(BJ)": 6.2}}, {"state": "the adsorbed complex", "is": "a minimum off the path, the lowest that was found with the gas whole and none of the step's bonds parted, which may lie at another site", "energy_eV": -3.53, "lengths_Å": {"Zr115–Cl117": 2.43, "Zr115–O106": 2.08, "Zr115–O105": 2.14}, "stiff_vibrations_per_cm": [3388, 3814], "bonded_neighbours_Å": {"O105": "H111 0.96, Zn99 1.95, Zr115 2.14", "O106": "H112 0.98, Zn102 1.96, Zr115 2.08", "Zr115": "O106 2.08, O105 2.14, Cl116 2.39, Cl119 2.43, Cl117 2.43, Cl118 2.78", "Cl117": "Zr115 2.43"}, "bader_charges_e": {"O105": -1.28, "O106": -1.3, "Zr115": 2.56, "Cl117": -0.68, "sum over the atoms from the gas": -0.14}, "gap_eV": {"r²SCAN+rVV10": 1.65, "HSE06-D3(BJ)": 2.96}, "dipole_e_Å": -1.54, "other_bonds_since_the_reactants": "Zn94–Cl118 and O105–Zr115 formed, and Zn91–O105, Zn92–O106, Zn94–O105, Zn94–O106 and Zn95–O103 parted"}, {"state": "the path's start", "is": "a minimum", "energy_eV": -3.48, "lengths_Å": {"H109–Cl117": 3.52, "Zr115–O106": 1.84, "O103–H109": 0.96, "H112–O103": 0.99, "Zr115–Cl117": 2.38, "O106–H112": 1.75}, "other_bonds_since_the_reactants": "Zn92–Cl116 and Zn94–Cl118 formed, and Zn92–O103, Zn92–O106, Zn94–O106 and Zn95–O103 parted"}, {"state": "the path's end", "is": "no minimum, but the point to which the atoms were dragged", "energy_eV": -2.07, "lengths_Å": {"H109–Cl117": 1.31, "Zr115–O106": 1.81, "O103–H109": 3.76, "H112–O103": 0.97, "Zr115–Cl117": 4.49, "O106–H112": 3.13}, "other_bonds_since_the_reactants": "Zn92–Cl116, Zn94–Cl118 and O103–Zr115 formed, and Zn92–O103, Zn92–O106, Zn94–O106 and Zn95–O103 parted"}, {"state": "the surface after the step", "is": "a minimum", "lengths_Å": {"Zr115–O106": 1.83, "H112–O103": 0.97, "O106–H112": 3.02}, "stiff_vibrations_per_cm": [3763], "bonded_neighbours_Å": {"O103": "H112 0.97, Zn97 2.04, Zr115 2.12", "O106": "Zr115 1.83, Zn102 1.95", "H112": "O103 0.97", "Zr115": "O106 1.83, O103 2.12, Cl119 2.37, Cl118 2.60, Cl116 2.61"}, "bader_charges_e": {"O103": -1.25, "O106": -1.16, "H112": 0.57, "Zr115": 2.45}, "gap_eV": {"r²SCAN+rVV10": 1.66, "HSE06-D3(BJ)": 2.97}, "band_edges_from_the_vacuum_eV": {"r²SCAN+rVV10": {"highest_filled": -6.19, "lowest_empty": -4.53}, "HSE06-D3(BJ)": {"highest_filled": -7.05, "lowest_empty": -4.08}}, "dipole_e_Å": -0.81, "other_bonds_since_the_reactants": "Zn92–Cl116, Zn94–Cl118 and O103–Zr115 formed, and Zn92–O103, Zn92–O106, Zn94–O106 and Zn95–O103 parted"}, {"state": "the leaving gas", "is": "a molecule of HCl", "lengths_Å": {"H109–Cl117": 1.28}, "stiff_vibrations_per_cm": [2970], "bonded_neighbours_Å": {"H109": "Cl117 1.28", "Cl117": "H109 1.28"}, "bader_charges_e": {"H109": 0.29, "Cl117": -0.29}, "homo_lumo_gap_eV": {"r²SCAN+rVV10": 7.77, "HSE06-D3(BJ)": 8.29}}]}, "structures": {"about": "Positions in Å of the reacting groups and the atoms that hold them, with the vacuum along +z. The slab is periodic in its plane, so two bonded atoms may be printed a cell apart. The minima and saddles are r²SCAN+rVV10's.", "the path's start": "Zn92 0.90 8.05 15.38; Zn94 0.84 4.62 15.52; Zn97 -2.03 9.60 15.26; Zn102 -1.92 6.43 15.40; O103 -1.96 9.22 17.29; O106 -1.30 6.58 17.29; H109 -2.57 9.49 17.98; H112 -1.74 8.26 17.44; Zr115 -0.03 6.32 18.60; Cl116 1.41 8.32 17.68; Cl117 -0.67 7.76 20.39; Cl118 2.04 5.04 17.73; Cl119 -0.73 4.25 19.64", "the surface after the step": "Zn92 0.93 8.09 15.33; Zn94 0.77 4.70 15.62; Zn97 -2.00 9.56 15.42; Zn102 -2.06 6.37 15.32; O103 -2.16 9.18 17.42; O106 -2.21 6.31 17.26; H112 -3.11 9.17 17.59; Zr115 -1.13 7.48 18.15; Cl116 0.83 9.10 17.55; Cl118 0.84 5.81 17.89; Cl119 -1.75 7.43 20.44"}, "notes_on_the_results": {"doubts": ["Off the path, the search met a minimum at -3.67 eV in r²SCAN+rVV10, in which bonds have already changed (O106–H112 parted). So there may be an easier way, and no value counts from it.", "Another proposed path, which might be lower, came to nothing in DFT. It reacted in another way first.", "The path starts where O106–H112 parted already. No path up to there was converged, so a higher saddle may come first."]}, "run_times": ["search for the step's paths with the learned potential PET-MAD and D3(BJ) (119 atoms): 11,220 s on 16 vCPUs (AMD EPYC).", "first guesses at the step's saddles with the learned potential PET-MAD and D3(BJ) (119 atoms): 623 s on 16 vCPUs (AMD EPYC).", "searches for saddles and their ends with a learned potential, and not DFT, 3 runs (119 atoms): 35 to 395 s each on one shared H100.", "turning groups about their bonds, with no energies: 3 s on 4 vCPUs (AMD EPYC).", "relaxations with a learned potential, and not DFT, 2 runs (117 to 119 atoms): 37 to 41 s each on one shared H100.", "checks of the proposed structures with the learned potential PET-MAD and D3(BJ), 2 runs (119 atoms): 32 to 342 s each on 8 vCPUs (AMD EPYC).", "r²SCAN+rVV10 relaxation in our DFT code, with the learned potential PET-MAD choosing the steps, 10 runs (114 to 119 atoms): 33 to 114 s each on 16 vCPUs (AMD EPYC, Intel Xeon, Intel Xeon 6975P-C, Intel Xeon Platinum 8488C).", "r²SCAN+rVV10 single point in our DFT code, with a search for lower electronic states, 12 runs (114 to 119 atoms): 41 to 333 s each on 16 vCPUs (AMD EPYC, Intel Xeon).", "r²SCAN+rVV10 relaxation of a molecule in our DFT code, with the learned potential PET-MAD choosing the steps, 2 runs (2 to 5 atoms): 16 to 25 s each on 8 vCPUs (AMD EPYC, Intel Xeon).", "r²SCAN+rVV10 single point of a molecule in our DFT code, with a search for lower electronic states, 2 runs (2 to 5 atoms): 25 to 33 s each on 8 vCPUs (AMD EPYC, Intel Xeon).", "r²SCAN+rVV10 search for saddles and their ends in our DFT code, with the learned potential PET-MAD choosing the steps (119 atoms): 5,823 s on 16 vCPUs (AMD EPYC 9755).", "search for the lowest product with the learned potential PET-MAD and D3(BJ) (119 atoms): 514 s on 16 vCPUs (AMD EPYC).", "rev-vdW-DF2 single point in our DFT code, with a search for lower electronic states, 2 runs (114 to 117 atoms): 48 to 58 s each on 16 vCPUs (AMD EPYC).", "RPBE single point in our DFT code, with a search for lower electronic states, 2 runs (114 to 117 atoms): 33 to 119 s each on 16 vCPUs (AMD EPYC, Intel Xeon).", "HSE06-D3(BJ) single point in our DFT code, with a search for lower electronic states (117 atoms): 716 s on 16 vCPUs (Intel Xeon).", "ωB97M-V single point in our DFT code, with a search for lower electronic states (117 atoms): 1,685 s on 16 vCPUs (Intel Xeon).", "rev-vdW-DF2 single point of a molecule in our DFT code, with a search for lower electronic states, 2 runs (2 to 5 atoms): 18 to 21 s each on 8 vCPUs (AMD EPYC, Intel Xeon).", "RPBE single point of a molecule in our DFT code, with a search for lower electronic states, 2 runs (2 to 5 atoms): 8 to 11 s each on 8 vCPUs (AMD EPYC, Intel Xeon).", "HSE06-D3(BJ) single point of a molecule in our DFT code, with a search for lower electronic states, 2 runs (2 to 5 atoms): 15 to 18 s each on 8 vCPUs (AMD EPYC, Intel Xeon).", "ωB97M-V single point of a molecule in our DFT code, with a search for lower electronic states, 2 runs (2 to 5 atoms): 43 to 56 s each on 8 vCPUs (AMD EPYC, Intel Xeon).", "HSE06-D3(BJ) single point in our DFT code, with a search for lower electronic states (114 atoms): 16 s on one H200.", "ωB97M-V single point in our DFT code, with a search for lower electronic states (114 atoms): 21 s on one H200.", "rev-vdW-DF2 single points on 2 structures in our DFT code, with a search for lower electronic states (119 atoms): 100 s on 16 vCPUs (AMD EPYC).", "RPBE single points on 2 structures in our DFT code, with a search for lower electronic states (119 atoms): 65 s on 16 vCPUs (AMD EPYC).", "HSE06-D3(BJ) single points on 2 structures in our DFT code, with a search for lower electronic states (119 atoms): 42 s on one H100.", "ωB97M-V single points on 2 structures in our DFT code, with a search for lower electronic states (119 atoms): 60 s on one H100.", "r²SCAN+rVV10 force constants by finite differences in our DFT code, 3 runs (114 to 119 atoms): 477 to 852 s each on 16 vCPUs (AMD EPYC, Intel Xeon).", "r²SCAN+rVV10 force constants by finite differences in our DFT code, 2 runs (2 to 5 atoms): 52 to 84 s each on 8 vCPUs (AMD EPYC, Intel Xeon)."]}